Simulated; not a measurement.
{"formula": "Mg3WO6", "space_group": "R-3", "property": "point defect", "of": {"defect": "interstitial Mg"}, "method": {"name": "r²SCAN supercell at one k-point, searched from several starting structures in PBEsol, corrected for its size, and set against HSE06's band edges", "program": "VASP 6.6.1, with our DFT code for the band edges and the permittivity, and pydefect 0.10.1 for the correction"}, "notes": ["Charges from +2 to 0 were calculated, in a supercell of 80 atoms whose images lie 10.2 Å apart. There, at one mean-value k-point, away from Γ, VASP relaxed nine defect structures with PBEsol, and then, with r²SCAN, the best at each charge that the defect held. A relaxation stops, often at its first step in the second functional, once it is predicted to gain under 4 meV more in the first or 8 meV in the second, and that gain is counted. One that runs out of steps may have up to 50 meV left. The size correction (after Kumagai and Oba) uses a static permittivity of 15 to 22 by axis.", "Each charge's spin was chosen at a k-point that splits degenerate levels, and in PBEsol unless another came close there, so a higher one may be the true one. Only its likeliest places were calculated, so a lower one may have been missed. Only the nearest neighbours are listed, so longer bonds may be left out. In such a compound of W, HSE06's gap may be too wide as well as too narrow, and the levels' depths err with it. The edges' error also passes into the formation energies of charged states, and of those with a shallow or localised carrier.", "The remaining notes are on the crystal's structure and ground state.", "In a wide-gap oxide of Ti, V, Nb, Ta, Mo or W, the gap in r²SCAN is typically 0 to 15% below the measured edge of absorption, by our tests.", "With spin–orbit coupling a gap in r²SCAN is usually too narrow, so it needn't be nearer the real one than the gap without."], "caution": "Some of these results are doubtful; see the notes after them.", "values": {"host_band_gap_eV": 4.81, "stable_charges": [2, 1, 0], "further_charges_may_be_stable": true, "transition_levels": [{"charges": "+2/+1", "above_valence_band_eV": 3.28, "below_conduction_band_eV": 1.52, "kind": "electron localised at the defect"}, {"charges": "+1/0", "above_valence_band_eV": null, "below_conduction_band_eV": null}], "formation_energy_with_fermi_level_at_valence_band_top_eV": {"+2": -4.74, "+1": -1.46, "0": 3.33}, "formation_energy_with_fermi_level_in_mid_gap_eV": 0.06, "growth_for_these_energies": {"favours_the_defect": "most", "chemical_potentials_from_elements_at_0_K_eV": {"Mg": -2.62}, "in_equilibrium_with": ["the phases into which the crystal would decompose, in its place", "elemental W", "solid MgO from the Materials Project", "solid MgWO₄ from the Materials Project"]}, "opposite_growth": {"chemical_potentials_from_elements_at_0_K_eV": {"Mg": -4.85}, "in_equilibrium_with": ["the phases into which the crystal would decompose, in its place", "O₂ gas at 1000 K and 1 bar", "solid MgO from the Materials Project"], "adds_to_formation_energy_eV": 2.23}, "unpaired_electrons": {"+2": 0, "+1": 1, "0": 2}, "capture_of_a_carrier": {"charge_before": 1, "captures": "hole", "zero_phonon_line_eV": 3.28, "relaxation_energy_eV": 1.01, "mean_phonon_energy_meV": 82, "huang_rhys_factor": 12.3, "classical_barrier_to_nonradiative_capture_eV": 1.28, "emission_peak_if_radiative_eV": 2.27, "emission_width_at_300_K_eV": 0.71}}, "structure": {"cell": {"a": 8.619, "c": 10.155}, "sites": [["Mg", "18f", 0.0423, 0.2698, 0.2075], ["W", "3a", 0, 0, 0], ["W", "3b", 0, 0, 0.5], ["O", "18f", 0.0211, 0.1862, 0.8859], ["O", "18f", 0.0248, 0.1979, 0.3974]], "relaxed_in": "r²SCAN", "starting_structure": "a calculated one from the Alexandria database"}, "ground_state": {"method": "r²SCAN", "program": "our DFT code", "energy_above_hull_meV_per_atom": 33, "magnetic_order": "none"}, "notes_on_the_results": {"notes": ["Aligned by the mean electrostatic potential, HSE06's valence-band top lies 0.76 eV below r²SCAN's, and its conduction-band bottom 0.40 eV above r²SCAN's, whose gap is 3.65 eV with the supercell's settings. These values leave out spin–orbit coupling, which narrows the ground state's gap by 0.10 eV. Unless it is said below, a deep level stays put while those edges move, so its depth changes by that edge's shift.", "At the level (+2/+1) the electron is localised on a single W (one with 6 O neighbours). Its energy is taken from the orbital that it fills, in the distorted cell with that orbital empty, since r²SCAN would spread it out, and moves with the conduction-band bottom from r²SCAN to HSE06. The level (+1/0) isn't settled, since if the localised electron comes out too deep, it comes out too near the conduction band. The crossing (+2/0) doesn't depend on that, and lies 4.03 eV above the valence-band top.", "At a charge of +2, it has 6 O at 1.96 to 2.09 Å. At a charge of 0, with two unpaired electrons and 80% of the atoms' spin on two W, it has 6 O at 2.03 to 2.08 Å. At a charge of +1 the defect has the localised electron. 73% of its orbital is on one W, with 14% in all on two O nearby. The W's 6 bonds to O, of 1.87 to 2.00 Å, lengthen by between 0.00 and 0.08 Å.", "These energies put the crystal 33 meV per atom above its competing phases of other formulas, so it is taken as level with them, which narrows the chemical potentials' range or fixes them. From its element at 0 K, whatever else that would form, it costs 2.62 eV less.", "At a charge of +1 the defect can capture a hole from the valence-band top, which frees 3.28 eV. The atoms then move, by 1.5 amu^½ Å in mass-weighted distance, and give 1.01 eV to phonons, so the emission peaks at 2.27 eV. Of that relaxation, 0.36 eV is the correction for the cell's size, mostly for the ions' polarisation beyond it. The motion and its forces are only those within the cell. By the forces that set off that motion, the phonons' mean energy is 82 meV, and so the Huang–Rhys factor is 12. That makes the band 0.68 eV wide at half its height in the cold, and 0.71 eV at 300 K. The two states' parabolas cross 1.3 eV up, which is the classical barrier to capture without light. Any error in HSE06's gap passes into these energies. Stiff modes rule the phonons' mean energy, so the Huang–Rhys factor is a lower bound. The hole is taken from its band's edge, though by this method it first traps itself in this crystal, by 1.02 eV, which would lower the zero-phonon line by as much. In our tests in GaN, this method's emission peaks were 0.15 to 0.9 eV too low.", "No run was made at a negative charge, since the search stops where PBEsol shows no level of the defect's own for more electrons, so such a state isn't ruled out.", "By this method an electron also traps itself in the perfect crystal, by 0.83 eV, so no more than the rest of its depth binds it to the defect.", "These numbers aren't settled, and are only for information. Counted from the valence-band top, the runs put the level (+1/0) at 4.79 eV.", "O₂ is taken as no richer than at 1000 K and 1 bar, and all else is at 0 K. With the Fermi level less than 2.37 eV above the valence-band top its energy is below zero, so it would form until it had pushed the Fermi level back."], "on_the_method": {"known_error": "This sort of defect wasn't checked systematically, but donors' levels deeper than 0.1 eV were 0.4 eV from measured ones on average, and anion vacancies' 0.6 eV; formation energies were 0.5 eV off for Schottky and Frenkel pairs, nearly all in halides, and a like calculation of neutral oxygen vacancies was 0.8 eV off."}}, "run_times": {"this_property": ["Our DFT code, r²SCAN single point (20 atoms, 54 k-points): 12 s on 4 vCPUs (AMD EPYC).", "Our DFT code, HSE06 single point with band energies (20 atoms, 3×3×3 k-mesh, bands at 5 k-points): 60 s on 16 vCPUs (AMD EPYC).", "Our DFT code, r²SCAN single point with band energies (20 atoms, 108 k-points, bands at 4 k-points): 12 s on 4 vCPUs (AMD EPYC).", "Our DFT code, r²SCAN DFPT Γ-point phonons, permittivity and Born charges with their ground state (20 atoms, 54 k-points, further k-points of its own for the field's response): 34 s on 16 vCPUs (AMD EPYC).", "pydefect, finite-size charge corrections, 15 runs: 2 to 4 s each on 4 vCPUs (Intel Xeon), summing to 39 s.", "Its runs, timed or not, include those on the perfect crystal, and any on an element, but not those behind its hull of competing phases."]}}